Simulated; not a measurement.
{"formula": "C9H16BF4FeN5O3", "space_group": "Cc", "property": "relaxed structure and formation energy", "method": {"name": "r²SCAN+rVV10", "program": "dft", "known_error": "On molecular and organic crystals with hydrogen in our tests, none with a Hubbard U, it put 14 formation energies 0.1 eV per atom below their measured enthalpies, and made volumes 5% too small, on average. Its competing phases and elements may have used any of our builds. Put on one zero, their energies agreed within 0.13 meV per atom in nine of ten, but about one magnetic run in fifty ended in another state."}, "notes": ["DFT took every step of the relaxation. No distortion of lower symmetry was looked for, except any that an order of spins or orbitals brings, so the crystal may be unstable against one.", "The hull is built from a list of measured and predicted phases of these elements, in the same method. Most of those were relaxed by a learned potential and then loosely by DFT, which in a few left the potential's cell as it was.", "In our tests the cohesive energies of 22 transition metals missed by 0.4 eV per atom on average, and a compound carries its elements' errors in proportion.", "The formation energy leaves out zero-point energy, which matters with so much hydrogen.", "The cohesive energy is relative to free atoms, and not to free molecules.", "An organic compound can lie far above the hull and still keep, since its bonds change only over high barriers.", "The groups are judged by their atoms' distances, and leave out bonds to metals.", "A label such as C1 counts that element's sites, in the structure's order.", "Our list of phases has no other structure of this formula, so none was compared."], "caution": "Some of these results are doubtful; see the notes after them.", "structure": {"cell": {"a": 8.998, "b": 14.764, "c": 11.233, "beta": 96.04}, "sites": [["Fe", "4a", 0.0009, 0.1986, -0.0003], ["B", "4a", 0.0741, 0.3087, 0.6343], ["C", "4a", 0.0573, 0.4676, 0.3651], ["C", "4a", 0.1347, 0.0059, 0.7356], ["C", "4a", 0.1718, 0.0065, 0.1076], ["C", "4a", 0.2045, 0.4216, 0.3468], ["C", "4a", 0.2331, 0.4147, 0.2159], ["C", "4a", 0.2888, 0.061, 0.5757], ["C", "4a", 0.3413, 0.4378, 0.9192], ["C", "4a", 0.4491, 0.4309, 0.4793], ["C", "4a", 0.4696, 0.4177, 0.9881], ["O", "4a", 0.2825, 0.2175, 0.9178], ["O", "4a", 0.3068, 0.1977, 0.3435], ["O", "4a", 0.4866, 0.2628, 0.7427], ["N", "4a", 0.0347, 0.001, 0.5241], ["N", "4a", 0.1695, 0.2053, 0.953], ["N", "4a", 0.3297, 0.4692, 0.4154], ["N", "4a", 0.3802, 0.2442, 0.4067], ["N", "4a", 0.4899, 0.2833, 0.6444], ["H", "4a", 0.0193, 0.1468, 0.5134], ["H", "4a", 0.0427, 0.4685, 0.8163], ["H", "4a", 0.0498, 0.0423, 0.2578], ["H", "4a", 0.0488, 0.4786, 0.4602], ["H", "4a", 0.0944, 0.0746, 0.7485], ["H", "4a", 0.1389, 0.3813, 0.1644], ["H", "4a", 0.2018, 0.355, 0.3873], ["H", "4a", 0.2143, 0.0746, 0.0965], ["H", "4a", 0.2355, 0.005, 0.2968], ["H", "4a", 0.245, 0.482, 0.1779], ["H", "4a", 0.2564, 0.1305, 0.5945], ["H", "4a", 0.2608, 0.3949, 0.8692], ["H", "4a", 0.3073, 0.0556, 0.4817], ["H", "4a", 0.3336, 0.3753, 0.2059], ["H", "4a", 0.3937, 0.0455, 0.6294], ["H", "4a", 0.4665, 0.0778, 0.832], ["F", "4a", 0.0521, 0.2336, 0.7073], ["F", "4a", 0.0989, 0.2773, 0.5199], ["F", "4a", 0.1996, 0.3574, 0.6832], ["F", "4a", 0.4479, 0.1355, 0.1267]], "relaxed_in": "r²SCAN+rVV10", "before_relaxation": {"source": "a measured one from the Crystallography Open Database", "space_group": "Cc", "cell": {"a": 9.104, "b": 15.299, "c": 11.452, "beta": 96.19}, "sites": [["Fe", "4a", 0, 0.1947, 0], ["B", "4a", 0.0639, 0.3035, 0.6377], ["C", "4a", 0.0591, 0.4683, 0.3716], ["C", "4a", 0.1341, 0.0061, 0.7304], ["C", "4a", 0.1696, 0.0076, 0.105], ["C", "4a", 0.2045, 0.4241, 0.3494], ["C", "4a", 0.2265, 0.4209, 0.2206], ["C", "4a", 0.2886, 0.0568, 0.5735], ["C", "4a", 0.3432, 0.4391, 0.9174], ["C", "4a", 0.4495, 0.4323, 0.4803], ["C", "4a", 0.4707, 0.42, 0.9864], ["O", "4a", 0.2809, 0.2218, 0.9206], ["O", "4a", 0.308, 0.1972, 0.3533], ["O", "4a", 0.485, 0.2626, 0.7406], ["N", "4a", 0.0337, 0.0011, 0.5222], ["N", "4a", 0.1685, 0.2054, 0.9547], ["N", "4a", 0.3297, 0.4713, 0.415], ["N", "4a", 0.3781, 0.2456, 0.4099], ["N", "4a", 0.4901, 0.2844, 0.6444], ["H", "4a", 0.0087, 0.1366, 0.506], ["H", "4a", 0.048, 0.477, 0.8271], ["H", "4a", 0.0528, 0.0326, 0.2462], ["H", "4a", 0.06, 0.4808, 0.4556], ["H", "4a", 0.105, 0.0671, 0.7407], ["H", "4a", 0.1428, 0.3906, 0.1771], ["H", "4a", 0.2035, 0.3628, 0.3798], ["H", "4a", 0.2086, 0.0683, 0.0984], ["H", "4a", 0.2216, 0.0072, 0.285], ["H", "4a", 0.2328, 0.4805, 0.1904], ["H", "4a", 0.2587, 0.1166, 0.5906], ["H", "4a", 0.2763, 0.3983, 0.8784], ["H", "4a", 0.3005, 0.0516, 0.4898], ["H", "4a", 0.318, 0.3894, 0.2106], ["H", "4a", 0.3826, 0.0433, 0.6201], ["H", "4a", 0.4763, 0.0707, 0.8464], ["F", "4a", 0.0359, 0.2297, 0.7015], ["F", "4a", 0.1052, 0.2761, 0.5317], ["F", "4a", 0.1837, 0.3473, 0.6956], ["F", "4a", 0.448, 0.1402, 0.1243]]}}, "values": {"formation_energy_eV_per_atom": -0.532, "energy_above_hull_meV_per_atom": 342, "cohesive_energy_eV_per_atom": 4.48, "band_gap_eV": 1.62, "gap_is_direct": false, "least_direct_gap_eV": 1.65, "density_g_per_cm3": 1.72, "volume_Å3_per_atom": 9.51, "magnetic_order": "none", "covalent_groups_of_non_metals_per_formula_unit": {"BF4": 1, "C9H16N2": 1, "NO": 3}, "dimensions_of_bonding": 0, "is_polar": true, "nearest_neighbours_Å": {"C–H": 1.08, "O–N": 1.14, "C–N": 1.35, "B–F": 1.4, "Fe–N": 1.66}, "neighbours": {"Fe": "3 N at 1.66 Å and 1 C at 1.98 Å [FeN₃C tetrahedron, angles 103 to 117°]", "B": "4 F (2 at 1.40 and 2 at 1.41 Å)", "C1, C2, C5 and C6": "3 H at 1.09 Å and 1 C at 1.52 Å", "C3 and C4": "1 H at 1.08 to 1.09 Å, 1 N at 1.47 Å and 2 C at 1.52 Å", "C7 and C9": "1 H at 1.08 Å, 1 C at 1.35 Å and 1 N at 1.38 Å (C–C–N 107°)", "C8": "2 N at 1.35 and 1.36 Å (105° apart) and 1 Fe at 1.98 Å", "O1, O2 and O3": "1 N at 1.14 to 1.15 Å", "N1 and N3": "3 C at 1.35 to 1.47 Å", "N2, N4 and N5": "1 O at 1.14 to 1.15 Å and 1 Fe at 1.66 Å (O–N–Fe 173 to 174°)", "H1, H2, H3, H4, H5, H6, H7, H8, H9, H10, H11, H12, H13, H14, H15 and H16": "1 C at 1.08 to 1.09 Å", "F1, F2, F3 and F4": "1 B at 1.40 to 1.41 Å"}, "lowest_mixture_of_other_formulas": [{"formula": "NH4F", "space_group": "P-43m", "share_of_atoms": 0.554, "formation_energy_eV_per_atom": -0.962, "structure_is_from": "our own calculations"}, {"formula": "C", "share_of_atoms": 0.231}, {"formula": "NH4B3O5", "space_group": "C2/c", "share_of_atoms": 0.1, "formation_energy_eV_per_atom": -1.793, "structure_is_from": "the Materials Project"}, {"formula": "Fe2O3", "space_group": "R-3c", "share_of_atoms": 0.064, "formation_energy_eV_per_atom": -1.735, "structure_is_from": "the Materials Project"}, {"formula": "N2", "space_group": "P4_2/mnm", "share_of_atoms": 0.026, "formation_energy_eV_per_atom": -0.047, "structure_is_from": "the Materials Project"}, {"formula": "NH4BF4", "space_group": "Pnma", "share_of_atoms": 0.026, "formation_energy_eV_per_atom": -1.911, "structure_is_from": "the Materials Project"}], "energy_above_that_mixture_meV_per_atom": 342}, "measured": ["Measured at 110 K: a = 9.104 Å, b = 15.299 Å, c = 11.452 Å and β = 96.19° (Inorganic Chemistry, 2011; COD 4326138). The relaxed volume is 6.4% smaller. In the measured cell, the relaxed fractional coordinates put every atom within 0.26 Å of its measured place."], "notes_on_the_results": {"notes": ["Its volume ends 6% smaller than in the measured structure from which it began. The calculation leaves out thermal and zero-point expansion.", "The strongest bonds, judged by their lengths, form separate FeC₉O₃N₅H₁₆ and BF₄ groups, and the shortest contact between those is H–F at 2.06 Å. Between atoms other than H it is N–F at 2.87 Å.", "Started from a learned potential's guess instead, DFT ends with 34 of the 78 atoms over 0.15 Å from the places that are given, by up to 1.10 Å for F. That is 57 meV higher for all 78 atoms together.", "The formation energy is relative to ferromagnetic bcc Fe, α-rhombohedral B, graphite, O₂ molecules, N₂ molecules, H₂ molecules and F₂ molecules.", "The NH₄F in the mixture lies 11 meV per atom below a measured form, which is in space group P6_3mc (COD 2107259).", "No moments survive from a start with parallel spins.", "The band gap is indirect, from Γ to the zone-boundary point k = (0.5, 0.5, −0.5). The least direct gap lies at the zone-boundary point k = (0.5, 0.5, −0.5). Here k is in the reciprocal axes of the conventional cell.", "In our tests on crystals of molecules, so narrow a gap in r²SCAN+rVV10 was typically 40 to 50% narrower than HSE06's."]}, "run_times": {"relaxation_and_ground_state": ["The learned potential PET-OMat, first guess at the structure, which DFT may not use (78 atoms): 60 s on 4 vCPUs (Intel Xeon).", "r²SCAN+rVV10 single point, 2 runs (78 atoms, spin-polarised): 44 s (12 k-points) and 61 s (18 k-points) on 16 vCPUs.", "r²SCAN+rVV10 relaxation, 6 runs (78 atoms): from 43 s (18 k-points, 2 steps) to 1.9 min (63 k-points, 2 steps) on 16 vCPUs (Intel Xeon), summing to 7.5 min.", "r²SCAN+rVV10 single point with band energies, 2 runs (78 atoms, 18 k-points): 73 s (bands at 29 k-points) and 99 s (bands at 52 k-points) on 16 vCPUs (Intel Xeon).", "Together these used 3.3 vCPU-hours."]}}